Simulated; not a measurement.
{"property": "core-level binding energies and their shifts (XPS)", "surface": "α-quartz SiO₂(10-10) with 7.6 vicinal silanols per nm²", "species": "What this step leaves on the surface.", "step": "First ligand exchange, on α-quartz SiO₂(10-10) with 7.6 vicinal silanols per nm²: SiMe₃(NMe₂) binds at O–H and loses NMe₂ as HNMe₂", "equation": "O–H* + SiMe₃(NMe₂) → O–SiMe₃* + HNMe₂", "notation": "A star marks what is bound to the surface. Me is methyl and NMe₂ is dimethylamido.", "molecules": ["SiMe₃(NMe₂), (dimethylamino)trimethylsilane (DMATMS)", "HNMe₂, dimethylamine"], "structure_from": "r²SCAN+rVV10 in our DFT code relaxed it, after a search with a learned potential. In that functional the step's energy is -0.88 eV, where a negative one is downhill. That doesn't show that the step occurs, and the product may have lower forms.", "series": ["Core levels after a step on several surfaces: SiMe₃(NMe₂) binds at X–H and loses NMe₂ as HNMe₂, changing the surface"], "slab": "The slab was cut from the bulk crystal, with six planes of Si. Its lowest layers are held at the bulk's places, and their cut bonds are capped with OH. Its top was annealed with the learned potential PET-MAD-S 1.6, and r²SCAN+rVV10 then chose among several forms. Here its cell has 31 Si, 70 O, 28 H and 3 C in all, on 1.31 nm², which makes 0.76 of the added species per nm².", "definition": "A binding energy is the energy that takes one electron out of that atom's core shell, with the other electrons relaxed and the nuclei held, as in the main line of an X-ray photoelectron spectrum (XPS). It counts from the clean face's vacuum level, with the substrate's own lines held where they are on the clean face, as spectra are aligned in practice. A measured spectrum counts from the sample's Fermi level, and so lies several eV lower, so it's the distances between the lines here, the substrate's included, that compare with one. A shift is this line less the other, so that a positive one is a higher binding energy. Its initial-state part is the change in the depth of the shell's Kohn–Sham level without a hole, and its final-state part is the rest, which is negative where the hole is better screened. Satellites, multiplets and vibrations are left out.", "method": "Plane-wave PAW DFT in VASP 6.6.1, in r²SCAN, HSE06 and PBEsol, all on that one structure, with a cutoff of 450 eV, real-space projectors, Gaussian smearing of 0.05 eV, the Γ point, and the Coulomb kernel cut off across the vacuum. The PAW files are Si_GW, O, H and C. Each energy is the difference of two self-consistent total energies, with and without the hole (ΔSCF). The hole is spherical and has no spin, and the rest of the core is frozen. The runs have no spin. The electron leaves the slab. Our own classical correction turns the thin slab, with a hole in every cell, into a thick solid with one hole. It treats the hole as a charge in a layered dielectric (after Komsa and Pasquarello, Phys. Rev. Lett. 110, 095505, 2013), whose permittivity is the slab's own answer to a field in r²SCAN. With a hole the bands' fillings are held, with few or no empty bands, so VASP's warnings of too few bands and of their order are expected. The energy is minimised until a step gains under 3 meV, or for at most 16 steps (twice, if those still gain over 30), in PBEsol from the ground state's orbitals, and then in each other functional from the last one's. That aims at the state which grows out of the ground state, though where the hole pulls an empty level down, electrons can drift into it. Charges are Bader's, from critic2, and count the hole's own. They're only a rough guide to a shift, since a hole makes its atom's basin swell, and the border between two atoms of one element moves easily. So a species' gain of Bader electrons overstates what the hole draws from the slab, most of all where its atom is bonded to the surface. A bond here is a distance within about 0.4 Å of the sum of two covalent radii. For H that is 0.3 Å, so a line's fragment may be named without an H that bridges to the surface.", "scale": "The calculation gives only differences, so each functional is made to match one measured line of each element, which no shift depends on: Si 2p3/2 at 107.1 eV in SiH4 gas (our estimate from the 107.3 eV that Ozaki et al., 2016 give for Si 2p, which we take for the doublet's centre); C 1s at 290.84 eV in CH4 gas (as given by Wang and Chong, 2025); O 1s at 539.9 eV in H2O gas (as given by Ozaki et al., 2016).", "known_errors": "Our lab check was on OH, water and small molecules on oxides, half of them on TiO₂. r²SCAN missed 14 measured shifts between two lines of one element in one sample by 0.30 eV on average, or 11% of their mean size (HSE06 by 0.31 eV and PBEsol by 0.29 eV), and by 1.1 at most, and had the right sign in 14 of the 14 of 0.2 eV or more. It missed 4 distances between lines of unlike elements by 0.34 eV on average, or 0.16% (HSE06 by 0.26 eV and PBEsol by 0.53 eV), and by 0.5 at most. That met our own marks. It had no case like this one, with such a species on this sort of substrate, so these values' errors may be larger. On the molecules by which we chose the PAW files, r²SCAN's shifts differed on average from those of all-electron PySCF, whose whole core relaxes, by 0.18 eV for Si (7%; 6 molecules; 0.11 eV in the final-state part alone), 0.05 eV for C (1%; 10 molecules; 0.03 eV in the final-state part alone) and 0.03 eV for O (2%; 8 molecules; 0.05 eV in the final-state part alone). In tests on a few insulators and semiconductors, a line moved by 0.03 eV on average and 0.16 at most with the holes twice as far apart, at the same coverage (21 holes, in PBEsol); by 0.03 eV on average and 0.10 at most with a thicker slab (9 holes, in PBEsol); by 0.01 eV on average and 0.08 at most with a finer k-mesh (15 holes, in PBEsol); by 0.03 eV on average and 0.13 at most with a cutoff of 600 eV and exact projectors (9 holes, in r²SCAN). Between our thin slabs of one compound, the distance of the substrate's own lines from each other varies by up to about 0.4 eV (0.7 in SrTiO₃). No shift of a surface species from a free molecule was checked against measurements, and such a one also has the error of the face's vacuum level. The lines are for this coverage, and include the field of the species in the other cells. In three PBEsol tests outside metals, a quarter of the coverage moved a line by 0.14 to 0.37 eV, or 14 to 27% of the species' change to the vacuum level. A line also depends on its structure: bonds 0.02 Å shorter moved one molecule's Hf 4f by 0.22 eV.", "doubts_on_the_structure": ["Each line's atom is described by its bonds in the structure that was used."], "substrate": {"about": "Its own lines are of a hole on one atom near the clean slab's middle, which is only 5 Å under its outermost atoms, moved by their initial-state shifts to the mean of that element's atoms there.", "binding_energy_eV": {"Si 2p3/2": {"r²SCAN": 108.79, "HSE06": 108.83, "PBEsol": 108.53}, "O 1s": {"r²SCAN": 538.12, "HSE06": 538.09, "PBEsol": 538.08}}, "electronic_permittivity_in_the_slab's_middle_in_r²SCAN": 2.4, "change_of_the_vacuum_level_from_the_clean_face's_in_r²SCAN_eV": -0.33}, "lines": [{"line": "Si 2p3/2", "atom": "Si1", "which_is": "Si in C3H9Si, bonded to 3 C, and to O of the surface", "atoms_like_it_with_itself": 1, "bond_lengths_ang": {"C": [1.85, 1.85, 1.86], "surface O": [1.7]}, "height_over_the_clean_face's_outermost_heavy_atom_ang": 1.5, "binding_energy_eV": {"r²SCAN": 106.55, "HSE06": 106.58, "PBEsol": 106.48}, "shifts": [{"from": "the substrate's own line", "eV": {"r²SCAN": -2.24, "HSE06": -2.25, "PBEsol": -2.05}, "initial-state_part_in_r²SCAN_eV": -2.02, "final-state_part_in_r²SCAN_eV": -0.22}, {"from": "free SiMe3(NMe2)'s Si bonded to N and 3 C", "eV": {"r²SCAN": 0.69, "HSE06": 0.7, "PBEsol": 0.62}, "initial-state_part_in_r²SCAN_eV": 1.19, "final-state_part_in_r²SCAN_eV": -0.5}], "in_r²SCAN": {"bader_charge_without_and_with_the_hole_e": [2.89, 2.17], "species'_gain_of_bader_electrons_with_the_hole": 0.2, "correction_for_the_hole's_images_already_included_eV": 2.7}}, {"line": "C 1s", "atom": "C2", "which_is": "C in C3H9Si, bonded to 3 H and Si", "atoms_like_it_with_itself": 3, "bond_lengths_ang": {"H": [1.09, 1.09, 1.09], "Si": [1.85]}, "height_over_the_clean_face's_outermost_heavy_atom_ang": 1.8, "binding_energy_eV": {"r²SCAN": 289.51, "HSE06": 289.54, "PBEsol": 289.51}, "shifts": [{"from": "free SiMe3(NMe2)'s C bonded to 3 H and Si", "eV": {"r²SCAN": -0.17, "HSE06": -0.16, "PBEsol": -0.23}, "initial-state_part_in_r²SCAN_eV": 0.5, "final-state_part_in_r²SCAN_eV": -0.67}], "in_r²SCAN": {"bader_charge_without_and_with_the_hole_e": [-0.79, -1.43], "species'_gain_of_bader_electrons_with_the_hole": 0.08, "range_of_the_like_atoms'_initial-state_shifts_from_this_one_eV": [-0.1, 0.08], "correction_for_the_hole's_images_already_included_eV": 2.71}}, {"line": "O 1s", "atom": "O3", "which_is": "surface O bonded to Si, and to Si of the species", "atoms_like_it_with_itself": 1, "bond_lengths_ang": {"Si": [1.62], "species Si": [1.7]}, "hydrogen_bonds": ["accepted from O, 1.75 Å from the H"], "height_over_the_clean_face's_outermost_heavy_atom_ang": -0.2, "binding_energy_eV": {"r²SCAN": 537.79, "HSE06": 537.75, "PBEsol": 537.79}, "shifts": [{"from": "the substrate's own line", "eV": {"r²SCAN": -0.33, "HSE06": -0.34, "PBEsol": -0.29}, "initial-state_part_in_r²SCAN_eV": -0.13, "final-state_part_in_r²SCAN_eV": -0.2}], "in_r²SCAN": {"bader_charge_without_and_with_the_hole_e": [-1.62, -0.93], "correction_for_the_hole's_images_already_included_eV": 2.53}}], "agreement_of_the_functionals": {"shifts_whose_sign_they_agree_on": 4, "shifts_whose_sign_they_disagree_on": 0, "their_mean_span": "0.10 eV, or 12% of the shifts' mean size"}, "clean_face's_top_atoms'_binding_energies_in_r²SCAN_eV": ["O bonded to H and Si, 0.0 Å deep: 538.27", "O bonded to H and Si, 0.3 Å deep: 538.90", "Si bonded to 4 O, 1.3 Å deep: 108.78", "O bonded to 2 Si, 1.1 Å deep: 538.25", "O bonded to 2 Si, 1.6 Å deep: 538.41", "O bonded to 2 Si, 2.6 Å deep: 538.11"], "structure": {"about": "In Å, with z along the outward normal. The atoms with lines are numbered, and the rest of the species and the slab's nearest atoms follow.", "cell_ang": [[11.121, 0.0, 0.0], [0.937, 11.766, 0.0], [0.0, 0.0, 23.0]], "atoms": ["Si1 0.00 0.00 0.00", "C2 -1.00 1.53 0.31", "O3 0.23 -0.23 -1.67", "C -0.87 -1.51 0.63", "H -1.86 -1.60 0.18", "H -0.31 -2.42 0.44", "H -1.00 -1.42 1.71", "C 1.71 0.15 0.73", "H 1.65 0.29 1.81", "H 2.26 1.00 0.31", "H 2.29 -0.75 0.54", "H -0.45 2.45 0.08", "H -1.27 1.56 1.37", "H -1.93 1.53 -0.27", "Si 0.75 0.64 -2.93", "H 0.92 -1.84 -1.61", "H -3.66 0.45 -1.55", "O -0.32 4.34 -1.52", "O -3.30 -0.46 -1.50", "O 1.34 -2.72 -1.56", "O 0.56 2.21 -2.61", "O -0.04 0.22 -4.27", "O 3.93 1.95 -1.50", "O 2.34 0.42 -3.14", "O -4.14 2.08 -1.79", "H 3.50 2.83 -1.50", "O -2.12 -2.50 -2.58", "H 3.49 -2.62 -1.56", "O -1.94 2.74 -3.08", "Si -0.49 3.42 -2.83", "H -0.78 5.21 -1.50", "Si -3.18 -1.31 -2.86", "H 1.83 4.44 -1.53", "H -5.08 2.18 -1.55", "Si -3.53 3.01 -2.99", "Si 3.80 1.06 -2.84"]}, "run_times": ["the ground state of a slab in VASP, in PBEsol and then r²SCAN and then HSE06, with its answer to a field (132 atoms): 1,027 s on 16 vCPUs (Intel Xeon).", "a core hole of a slab in VASP, in PBEsol and then r²SCAN and then HSE06, 3 runs (132 atoms): 586 to 981 s each on 16 vCPUs (AMD EPYC)."]}